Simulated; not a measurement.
{"formula": "SrMg9Ag3", "space_group": "C2/m", "property": "plasma frequency and Fermi velocity", "method": {"name": "r²SCAN", "program": "The DFT code and BoltzTraP2 26.3.1", "known_error": "In our tests on 28 metals, its plasma frequencies missed the measured ones by 13% in the median and were mostly too high, most of all in the magnets Fe and FeSn, at 1.7 and 2.6 times the measured."}, "notes": ["BoltzTraP2 interpolated the bands from 13057 irreducible k-points. The sums over the Fermi surface are at 300 K, without spin–orbit coupling. The plasma frequency is Drude's, unscreened. All electrons are taken to have one mean free path λ, which isn't calculated. Correlations that make electrons heavier are left out."], "structure": {"cell": {"a": 5.673, "b": 14.427, "c": 7.524, "beta": 109.87}, "sites": [["Sr", "2a", 0, 0, 0], ["Mg", "2c", 0, 0, 0.5], ["Mg", "8j", 0.0967, 0.3878, 0.2174], ["Mg", "8j", 0.1626, 0.179, 0.3427], ["Ag", "2d", 0, 0.5, 0.5], ["Ag", "4e", 0.25, 0.25, 0]], "relaxed_in": "r²SCAN", "starting_structure": "a calculated one from the Alexandria database"}, "values": {"plasma_frequency_eV": 4.93, "rms_fermi_velocity_1e5_m_per_s": 6.61, "resistivity_times_mean_free_path_1e-16_ohm_m2": 14.7, "lowest_plasma_frequency_eV": 4.76, "highest_plasma_frequency_eV": 5.23, "resistivity_times_mean_free_path_along_best_axis_1e-16_ohm_m2": 13.5, "resistivity_times_mean_free_path_along_worst_axis_1e-16_ohm_m2": 15.5}, "ground_state": {"method": "r²SCAN", "program": "dft", "energy_above_hull_meV_per_atom": 19, "magnetic_order": "none"}, "notes_on_the_results": {"notes": ["The plasma frequency is 5.23 eV at 9° from a, 4.77 at 9° from the normal to the ab plane and 4.76 along b, with a root mean square of 4.93. On their own k-mesh, these sums have 0.47 states per eV and atom at the Fermi level.", "The resistivity times λ is 13.5 × 10⁻¹⁶ Ω m² at 4° from the normal to the bc plane, 15.2 at 4° from c and 15.5 along b, with a harmonic mean of 14.7."]}, "run_times": {"this_property": ["r²SCAN single point with band energies, 24 runs (13 atoms, 192 k-points): from 18 s (bands at 97 k-points) to 65 s (bands at 1,306 k-points) on 16 vCPUs (AMD EPYC), summing to 16 min.", "BoltzTraP2, band interpolation and Boltzmann transport, 4 runs (13 atoms, 8 bands): from 6 s (97 irreducible k-points) to 29 s (1,646 irreducible k-points) on 4 vCPUs (AMD EPYC), summing to 54 s.", "BoltzTraP2, band interpolation and Boltzmann transport, 2 runs (13 atoms, 8 bands): 68 s (4,599 irreducible k-points) and 6.5 min (13,057 irreducible k-points) on 32 vCPUs (AMD EPYC).", "Together these used 8.3 vCPU-hours."]}}